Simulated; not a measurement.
{"formula": "MoTeSe", "space_group": "R3m", "property": "piezoelectric response", "method": {"name": "r²SCAN+rVV10, from the Berry phases and stresses of strained cells, the Born charges and the vibrations at Γ, at 0 K, with the response to a field in r²SCAN", "program": "dft", "known_error": "In our tests of r²SCAN on three crystals like wurtzite, d₃₃ was 2 to 20% from the measured one, and a soft crystal's coefficients, or those whose electrons' and atoms' parts largely cancel, can be much further off."}, "notes": ["The coefficients are the independent ones of one domain, in Voigt's notation, with x along a and y in the plane of a and b. e is for a held strain, and d for a free crystal. Both change sign in the inverted crystal.", "The values leave out spin–orbit coupling.", "The remaining notes are on the crystal's structure and ground state.", "Without spin–orbit coupling, a narrow gap in r²SCAN+rVV10 of a compound of Sb, Te, Hg or Tl can be too wide as well as too narrow."], "caution": "Some of these results are doubtful; see the notes after them.", "values": {"largest_longitudinal_e_C_per_m2": 0.62, "largest_longitudinal_d_pC_per_N": 10.8, "largest_shear_d_pC_per_N": 11.7, "size_of_hydrostatic_d_pC_per_N": 9.6, "largest_longitudinal_g_mV_m_per_N": 142, "largest_thickness_coupling_k2_percent": 6.1, "largest_shear_thickness_coupling_k2_percent": 4.3, "largest_clamped_film_e31f_C_per_m2": 0.72, "largest_harvesting_figure_GPa": 3.0, "e_C_per_m2": {"e15": 0.11, "e22": -0.6, "e31": 0.05, "e33": 0.45}, "d_pC_per_N": {"d15": 4.9, "d22": -5.0, "d31": -0.6, "d33": 10.8}, "elastic_constants_GPa": {"C11": 155, "C12": 38.5, "C13": 15.3, "C33": 43.0, "C44": 14.7, "C14": 3.5}}, "structure": {"cell": {"a": 3.426, "c": 20.419}, "sites": [["Mo", "3a", 0, 0, 0], ["Te", "3a", 0, 0, 0.2426], ["Se", "3a", 0, 0, 0.4117]], "relaxed_in": "r²SCAN+rVV10", "starting_structure": "a calculated one from the Open Quantum Materials Database"}, "ground_state": {"method": "r²SCAN+rVV10", "program": "dft", "energy_above_hull_meV_per_atom": 27, "magnetic_order": "none"}, "notes_on_the_results": {"notes": ["The longitudinal e is largest in size along (x, y, z) = (0.00, −0.99, 0.16), at +0.62 C/m². Of that, +0.26 comes from the electrons with the atoms held, and +0.36 from the atoms' shifts.", "A plate's most nearly longitudinal thickness vibration has a coupling k² of up to 6.1%, with the plate's normal along c. Along it, the static permittivity with the cell held is 8.1, and the stiffness against stretching is 43 GPa. A shear thickness vibration's k² is up to 4.3%, with the normal along (x, y, z) = (0.00, 0.53, 0.85). Its motion is along (x, y, z) = (0.00, −0.50, 0.87), with an e of 0.35 C/m² in size and a stiffness at zero field of 28.2 GPa. The static permittivity along that normal is 11.1.", "In a film that its substrate holds in the plane, the transverse coefficient e₃₁,f, which is the charge on its faces for a stretch in the plane, is up to 0.72 C/m² in size, with the film's normal along (x, y, z) = (0.00, −1.00, 0.06). With that normal, e₃₁,f is −0.72 C/m² for a stretch along (x, y, z) = (1.00, 0.00, 0.00), against −0.05 for one across that. Of the −0.72, −0.56 comes from the electrons with the atoms held, and −0.16 from the atoms' shifts, to which the vibration at 263 cm⁻¹ (64% Mo and 28% Se, by kinetic energy) gives −0.29. The harvesting figure e₃₁,f²/ε is up to 3.0 GPa, with the normal along (x, y, z) = (0.00, −0.99, 0.10), where the film's relative permittivity is 19.3.", "In size, the largest longitudinal d is 10.8 pC/N, along c. The largest voltage coefficient g of a plate with electrodes on its faces, which is d over the free crystal's permittivity, both along its normal, is 142 mV m/N, along c. The largest shear coefficient of any cut is 11.7 pC/N in size, with the field along (x, y, z) = (0.00, 0.75, 0.67), and the shear in a plane that contains the field. The hydrostatic coefficient, which is the polarisation that an equal pressure on all sides gives, is 9.6 pC/N in size. For a field along the polar axis, in whichever sense gives the larger result, the least of the three principal strain coefficients is −0.6 pC/N. That is no further from zero than its error of 0.8 pC/N, so its sign isn't settled."]}, "run_times": {"this_property": ["r²SCAN+rVV10 finite-difference Γ-point phonons with their ground state (3 atoms, 432 k-points): 16 s on 16 vCPUs (Intel Xeon).", "r²SCAN DFPT permittivity and Born charges with their ground state (3 atoms, 432 k-points, further k-points of its own for the field's response): 39 s on 4 vCPUs (Intel Xeon).", "r²SCAN+rVV10 single point with Berry-phase polarisation, 5 runs (3 atoms, 10×10×10 k-mesh): 18 to 47 s each on 4 vCPUs (Intel Xeon), summing to 2.9 min.", "Together these used 19 vCPU-minutes."]}}